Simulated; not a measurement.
{"formula": "AgBiSCl2", "space_group": "Cmcm", "property": "point defect", "of": {"defect": "Pb on Bi's site"}, "method": {"name": "DD-RSH-CAM supercell at one k-point, with the atoms held where r²SCAN left them after a search in PBEsol, and corrected for its size", "program": "VASP 6.6.1, with our DFT code for the band gap and the permittivities, and pydefect 0.10.1 for the correction", "known_error": "Four deep acceptors' levels were 0.4 to 1.2 eV deeper than measured."}, "notes": ["Charges from +1 to −1 were calculated, in a supercell of 50 atoms whose images lie 11.3 Å apart. There, at one mean-value k-point, away from Γ, VASP relaxed eight defect structures with PBEsol, and then, with r²SCAN, the best at each charge that the defect held. A relaxation stops, often at its first step in the second functional, once it is predicted to gain under 4 meV more in the first or 8 meV in the second, and that gain is counted. One that runs out of steps may have up to 50 meV left. The size correction (after Kumagai and Oba) uses a static permittivity taken as 14 to 166 by axis. In our DFT code's perturbation theory with r²SCAN a polar vibration is too near zero in frequency to fix the permittivity, and that vibration is taken as real and very soft.", "Spin–orbit coupling is left out, and could move a level in the 6p shell of Pb by half an eV or more, though hardly one in its 6s shell.", "Only the nearest neighbours are listed, so longer bonds may be left out.", "The remaining notes are on the crystal's structure and ground state.", "r²SCAN puts Cu's and Ag's filled d levels too high, so such a compound's gap is typically 1 to 2 eV too narrow, and can close.", "With spin–orbit coupling a gap in r²SCAN is usually too narrow, so it needn't be nearer the real one than the gap without."], "caution": "Some of these results are doubtful; see the notes after them.", "values": {"host_band_gap_eV": 2.52, "stable_charges": [0, -1], "further_charges_may_be_stable": true, "transition_levels": [{"charges": "0/-1", "above_valence_band_eV": null, "below_conduction_band_eV": null}]}, "structure": {"cell": {"a": 4.022, "b": 13.846, "c": 8.741}, "sites": [["Ag", "4a", 0, 0, 0], ["Bi", "4c", 0, 0.2911, 0.25], ["S", "4c", 0, 0.9186, 0.25], ["Cl", "8f", 0, 0.3427, 0.5614]], "relaxed_in": "r²SCAN", "starting_structure": "a measured one from the Crystallography Open Database"}, "ground_state": {"method": "r²SCAN", "program": "our DFT code", "energy_above_hull_meV_per_atom": 0, "magnetic_order": "none"}, "notes_on_the_results": {"notes": ["VASP then ran DD-RSH-CAM on two of the defect's structures and on the perfect cell, with the atoms held. Those are the states that were stable in r²SCAN or might become so, and the hybrid hasn't tested any other charge. The valence-band top is the perfect cell's highest level, moved by r²SCAN's step from its k-point to the true top, and the gap of 2.5 eV is DD-RSH-CAM's by our DFT code. These values leave out spin–orbit coupling, which narrows the ground state's gap by 0.39 eV. DD-RSH-CAM's share of exact exchange falls from 100% at short range to 16% at long range, which is the inverse of the crystal's electronic permittivity, and is half way between at 0.4 Å.", "As the Fermi level rises through the gap, the defect's charge goes from 0 to −1. (0/−1) isn't settled: at a charge of 0, the search for a trapped hole found only one that has at most a quarter of its orbital on any one atom, and whose depth this method can't give. Such a carrier can still be a small polaron that one atom shares with its neighbours. By r²SCAN or r²SCAN+rVV10, with the self-interaction taken out, most that we examined had over two thirds of their orbital on seven atoms. It isn't known whether the defect can turn positive.", "Counting from the valence-band top, the study from r²SCAN's energies, in HSE06's gap of 2.0 eV, has (0/−1) not settled.", "At a charge of −1, it has 2 S at 2.83 Å and 6 Cl at 2.96 to 3.20 Å, where Bi had 2 S at 2.68 Å and 6 Cl at 2.81 to 3.19 Å.", "In DD-RSH-CAM some of the charge is in a band at a charge of 0, so that state is left out.", "These further numbers aren't settled. A state at a charge of 0 isn't counted, since some of the charge is in a band. If it is counted, then by DD-RSH-CAM's own states, at 0 and −1, (0/−1) lies 0.26 eV above the valence-band top. The energy of a hole in a wide orbital depends on the cell. At its one k-point, the perfect crystal's highest filled level lies 0.09 eV below the valence-band top, and the hole gains up to 0.27 eV by exchange with itself."]}, "run_times": {"this_property": ["Our DFT code, r²SCAN DFPT permittivity and Born charges with their ground state (10 atoms, 120 k-points, further k-points of its own for the field's response): 34 s on 16 vCPUs (AMD EPYC).", "Our DFT code, RPA@r²SCAN dielectric matrix at one q-point with its ground state (10 atoms, 3 k-points, 1,015 empty bands, 150 eV screening cutoff): 24 s on 16 vCPUs (Intel Xeon).", "Our DFT code, DD-RSH-CAM single point (10 atoms, 81 k-points): 56 s on 16 vCPUs (AMD EPYC).", "Our DFT code, DD-RSH-CAM's screened stand-in single point with band energies (10 atoms, 81 k-points, bands at 2 k-points): 68 s on 16 vCPUs (AMD EPYC).", "Our DFT code, r²SCAN single point, 2 runs (10 atoms): 8 s (40 k-points) and 18 s (162 k-points) on 4 vCPUs (AMD EPYC).", "Our DFT code, HSE06 single point with band energies (10 atoms, 81 k-points, bands at 2 k-points): 68 s on 16 vCPUs (AMD EPYC).", "Our DFT code, r²SCAN single point with band energies (10 atoms, 96 k-points, bands at 4 k-points): 12 s on 4 vCPUs (Intel Xeon).", "Our DFT code, r²SCAN DFPT Γ-point phonons, permittivity and Born charges with their ground state (10 atoms, 120 k-points, further k-points of its own for the field's response): 61 s on 16 vCPUs (AMD EPYC).", "Our DFT code, r²SCAN DFPT Γ-point phonons with their ground state (10 atoms, 400 k-points): 73 s on 16 vCPUs (AMD EPYC).", "pydefect, finite-size charge corrections, 11 runs: 2 to 4 s each on 4 vCPUs, summing to 30 s.", "Its runs, timed or not, include those on the perfect crystal, and the semilocal search for the defect's structures."]}}